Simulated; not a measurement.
{"formula": "FeRhPt", "space_group": "Cmcm", "property": "electric field gradients and quadrupole couplings", "method": {"name": "r²SCAN", "program": "dft", "known_error": "These runs use the DFT code's usual PAW data, as the ground state did."}, "notes": ["The gradients are for atoms at rest. Vzz is the tensor's principal value of largest size.", "Spin–orbit coupling is left out, which can move the gradients at and beside Pt. In our tests it moved some heavy elements' by next to nothing, and Bi's in Bi₂Se₃ by over half.", "We haven't compared a gradient at Pt with measurement, so the known error doesn't cover it.", "The gradients are those of the magnetic state, whose order, uneven filling of the orbitals or slight distortion can give a site a gradient or an asymmetry that the structure's symmetry forbids. Where it makes a site's atoms differ, the largest is given.", "The remaining notes are on the crystal's structure and ground state.", "r²SCAN puts the magnetic metals Cr, Fe and Co too low in energy beside many of their compounds, so one that has been made can seem unstable, most of all where that element is among its competing phases.", "The magnetic orders were compared without spin–orbit coupling, which is strong on Rh, and can change which is lowest.", "r²SCAN can give a metal moments that are too large, or that the real one lacks, and can choose the wrong order."], "caution": "Some of these results are doubtful; see the notes after them.", "values": {"sites": {"Fe": {"Vzz_1e21_V_per_m2": 2.45, "asymmetry": 0.11}, "Rh": {"Vzz_1e21_V_per_m2": -1.55, "asymmetry": 0.9}, "Pt": {"Vzz_1e21_V_per_m2": 3.14, "asymmetry": 0.28, "Vzz_axis": "along b"}}}, "structure": {"cell": {"a": 3.662, "b": 11.748, "c": 3.914}, "sites": [["Fe", "4c", 0, 0.0837, 0.25], ["Rh", "4c", 0, 0.4207, 0.25], ["Pt", "4c", 0, 0.7447, 0.25]], "relaxed_in": "r²SCAN", "starting_structure": "a calculated one from the Alexandria database"}, "ground_state": {"method": "r²SCAN", "program": "dft", "energy_above_hull_meV_per_atom": 54, "magnetic_order": "ferromagnetic"}, "notes_on_the_results": {"notes": ["At Pt, a coarser mesh of k-points changes the gradient by 10%.", "By Löwdin's projections in the DFT code, Pt's d orbitals hold 8.99 electrons, and dxy + dx²−y² − (dxz + dyz)/2 − dz² is −0.07, with z along the axis of Vzz. These counts move charge from anions to cations, so they compare only between sites with like neighbours, and to about 0.03 electron. A positive imbalance makes Vzz more positive, but uneven p orbitals, which aren't counted, often outweigh it.", "The gradient at Pt is what is left of large parts that cancel.", "At Fe and Rh, a coarser mesh of k-points may change the gradient by up to a quarter, or by 0.04 × 10²¹ V/m² where it is small.", "Where the asymmetry is near 1, Vzz's sign and axis say little."]}, "run_times": {"this_property": ["r²SCAN single point with electric field gradients (6 atoms, 4,500 k-points, spin-polarised): 39 s on 16 vCPUs (Intel Xeon).", "r²SCAN single point with electric field gradients on a coarser k-mesh as a check (6 atoms, 2,160 k-points, spin-polarised): 97 s on 4 vCPUs (Intel Xeon).", "r²SCAN single point (6 atoms, 1,080 k-points, spin-polarised): 98 s on 4 vCPUs (AMD EPYC).", "Together these used 23 vCPU-minutes."]}}